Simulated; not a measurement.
{"guest": "Ti", "face": "Cu(111)", "about": "Ti in place of Cu, from the face inwards. That bears on whether it gathers at the face of a growing film of Cu, or is buried in it.", "method": "Plane-wave PAW DFT in VASP 6.6.1, with its usual datasets at 450 eV. rev-vdW-DF2 made the structures, from the proposals of the learned potential PET-MAD. RPBE, BEEF-vdW and r²SCAN+rVV10 are single points on those, with all lengths scaled to each one's own lattice. The face is an ideal one, in a small cell with no other defect, and energies are electronic unless they say otherwise. The slab is Cu54, 10.4 Å thick with its lowest 18 atoms held, in a cell of 0.51 nm² by 23.9 Å. Its k-mesh is 3×3 for structures and 7×7 for energies, which are extrapolated from a Gaussian smearing of 0.2 eV, and have a dipole correction. The slab's runs have no spin, and each state was tested for a magnet from one start in rev-vdW-DF2. Against rev-vdW-DF2's, lengths are +2.0% in RPBE, +1.6% in BEEF-vdW, -1.0% in r²SCAN+rVV10. The guest is counted from solid Ti, and the atom that it replaces from solid Cu.", "search": "One Cu atom was replaced in each of 3 of its planes. At each site, PET-MAD relaxed 32 starts up to 1.5 Å off the site, and DFT the lowest one or two that stayed within 2.4 Å of it and left the other atoms on theirs. Any structure in which whole planes of the film had slid was set aside, even if lower, since these values are for the unfaulted film. The guest may be lower between the atoms, on top of the face, or where a neighbour has filled the site, none of which is sought here, and nor is any barrier.", "known_errors": ["Our check against measurements, mostly quoted ones, had only lone atoms in pure metals, with no halogen and only two on a lattice site. It added the interstitials' zero-point energies. For the deepest H's energy against the enthalpy of solution in the bulk, in 14 cases (H), rev-vdW-DF2 was off by a mean 0.11 eV (24% of their mean size), and by 21% in the changes between them, which met our mark. The first figure is 42% in RPBE, 52% in BEEF-vdW and 23% in r²SCAN+rVV10. For the face's state against the deepest, beside the enthalpy of segregation, in 15 cases (C, S, Si and H), rev-vdW-DF2 was off by a mean 0.29 eV (23% of their mean size), and by 56% in the changes between them, which missed our mark. The first figure is 25% in RPBE, 25% in BEEF-vdW and 30% in r²SCAN+rVV10. Those on a lattice site were off by 0.70 eV (50%) and 0.75 eV (79%), against measurements that we had marked beforehand as weak.", "In random samples, the differences between a case's states and tops moved by a mean 0.01 eV (1% of their mean size) and at most 0.10 eV, in 174 cases, with two more k-points each way in rev-vdW-DF2. Lone atoms' formation energies then moved by a mean 0.01 eV (1% of their mean size) and at most 0.14 eV, in 171 cases. The Bader charges' grid wasn't tested.", "Our DFT code, a second code with its own datasets, differed on the energies between states and tops by a mean 0.02 eV (1% of their mean size) and at most 0.14 eV, in 122 cases, and in r²SCAN+rVV10 by a mean 0.02 eV (1% of their mean size) and at most 0.15 eV, in 122 cases. It didn't repeat the formation energies.", "On lattice sites, a larger slab moved those differences in rev-vdW-DF2 by a mean 0.11 eV (13% of their mean size) and at most 0.53 eV, in 18 cases, and the formation energies by a mean 0.09 eV (5% of their mean size) and at most 0.59 eV, in 20 cases.", "Between the atoms, a larger slab moved those differences in rev-vdW-DF2 by a mean 0.08 eV (4% of their mean size) and at most 0.37 eV, in 9 cases, and the formation energies by a mean 0.05 eV (4% of their mean size) and at most 0.20 eV, in 9 cases.", "With three times the starts, on the same potential, 1 of 119 states and 1 of 15 tops were new or over 0.05 eV lower."], "sites": [{"site_under_the_outermost_atoms_Å": 0.0, "the_guest_lies": "in the site", "formation_energy_eV": {"rev-vdW-DF2": 0.4, "RPBE": 0.51, "BEEF-vdW": 0.58, "r²SCAN+rVV10": 0.41, "range": "0.18 eV, 38% of their mean size", "signs": "agree"}, "energy_over_that_at_4.1_Å_eV": {"rev-vdW-DF2": 0.25, "RPBE": 0.34, "BEEF-vdW": 0.36, "r²SCAN+rVV10": 0.16, "range": "0.20 eV, 72% of their mean size", "signs": "agree"}, "in_rev-vdW-DF2": {"move_off_the_site_Å": 0.16, "height_over_the_clean_face's_outermost_atoms_Å": 0.16, "nearest_neighbours_Å": {"Cu": [2.57, 2.57, 2.58, 2.58, 2.58, 2.58, 2.66, 2.66, 2.66]}, "bader_charge_e": 1.17, "largest_move_of_a_film_atom_Å": 0.03, "it_and_its_neighbours_Å": "Ti 0.00 0.00 0.16; Cu 2.57 0.00 0.01; Cu 1.28 2.23 0.01; Cu 1.29 -2.23 0.01; Cu -1.28 2.23 0.01; Cu -2.57 0.00 0.01; Cu -1.29 -2.23 0.01; Cu 0.00 -1.46 -2.06; Cu -1.27 0.73 -2.06; Cu 1.27 0.73 -2.06"}}, {"site_under_the_outermost_atoms_Å": 2.1, "the_guest_lies": "in the site", "formation_energy_eV": {"rev-vdW-DF2": 0.18, "RPBE": 0.21, "BEEF-vdW": 0.27, "r²SCAN+rVV10": 0.28, "range": "0.10 eV, 43% of their mean size", "signs": "agree"}, "energy_over_that_at_4.1_Å_eV": {"rev-vdW-DF2": 0.03, "RPBE": 0.04, "BEEF-vdW": 0.06, "r²SCAN+rVV10": 0.03, "range": "0.03 eV, of values near zero", "signs": "too near zero to tell"}, "in_rev-vdW-DF2": {"move_off_the_site_Å": 0.09, "height_over_the_clean_face's_outermost_atoms_Å": -1.97, "nearest_neighbours_Å": {"Cu": [2.55, 2.55, 2.55, 2.57, 2.57, 2.57, 2.57, 2.57, 2.57, 2.64, 2.64, 2.64]}, "bader_charge_e": 1.24, "largest_move_of_a_film_atom_Å": 0.11, "it_and_its_neighbours_Å": "Ti 0.00 0.00 -1.97; Cu 1.29 -0.74 0.10; Cu -1.29 -0.74 0.10; Cu 0.00 1.49 0.10; Cu -2.57 0.00 -2.05; Cu 2.57 0.00 -2.05; Cu 1.29 -2.22 -2.05; Cu -1.29 -2.22 -2.05; Cu -1.28 2.23 -2.05; Cu 1.28 2.23 -2.05; Cu -1.28 0.74 -4.16; Cu 1.28 0.74 -4.16; Cu 0.00 -1.48 -4.16"}}, {"site_under_the_outermost_atoms_Å": 4.1, "the_guest_lies": "in the site", "formation_energy_eV": {"rev-vdW-DF2": 0.15, "RPBE": 0.17, "BEEF-vdW": 0.22, "r²SCAN+rVV10": 0.26, "range": "0.11 eV, 55% of their mean size", "signs": "agree"}, "in_rev-vdW-DF2": {"move_off_the_site_Å": 0.06, "height_over_the_clean_face's_outermost_atoms_Å": -4.09, "nearest_neighbours_Å": {"Cu": [2.57, 2.57, 2.57, 2.57, 2.57, 2.57, 2.58, 2.58, 2.58, 2.61, 2.61, 2.61]}, "bader_charge_e": 1.23, "largest_move_of_a_film_atom_Å": 0.08, "it_and_its_neighbours_Å": "Ti 0.00 0.00 -4.09; Cu 1.29 -2.22 -4.12; Cu -1.29 -2.22 -4.12; Cu -2.57 0.00 -4.12; Cu 2.57 0.00 -4.12; Cu -1.28 2.23 -4.12; Cu 1.28 2.23 -4.12; Cu 1.29 -0.75 -1.98; Cu 0.00 1.49 -1.98; Cu -1.29 -0.75 -1.98; Cu 0.00 -1.48 -6.23; Cu -1.28 0.74 -6.23; Cu 1.29 0.74 -6.23"}}], "run_times": ["rev-vdW-DF2 single points on a crystal at several volumes in VASP, 2 runs (1 to 2 atoms): 406 to 539 s each on 16 vCPUs (AMD EPYC).", "RPBE single points on a crystal at several volumes in VASP, 2 runs (1 to 2 atoms): 24 to 63 s each on 16 vCPUs (AMD EPYC).", "BEEF-vdW single points on a crystal at several volumes in VASP, 2 runs (1 to 2 atoms): 333 to 542 s each on 16 vCPUs (AMD EPYC).", "r²SCAN+rVV10 single points on a crystal at several volumes in VASP, 2 runs (1 to 2 atoms): 81 to 160 s each on 16 vCPUs (AMD EPYC).", "a search with the learned potential PET-MAD, 4 runs (54 atoms): 27 to 49 s each on 16 vCPUs (AMD EPYC, Intel Xeon).", "rev-vdW-DF2 relaxation of a slab in VASP, with the learned potential PET-MAD choosing the steps, 5 runs (54 atoms): 520 to 1,252 s each on 16 vCPUs (AMD EPYC, Intel Xeon).", "rev-vdW-DF2 single point on a slab in VASP, with Bader's charges by critic2, 4 runs (54 atoms): 702 to 1,424 s each on 16 vCPUs (AMD EPYC, Intel Xeon).", "RPBE, BEEF-vdW and r²SCAN+rVV10 single points on a slab in VASP, 4 runs (54 atoms): 6,125 to 8,559 s each on 16 vCPUs (AMD EPYC).", "rev-vdW-DF2 test for spin in VASP, 4 runs (54 atoms): 940 to 3,169 s each on 16 vCPUs (AMD EPYC, Intel Xeon)."]}